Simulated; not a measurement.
{"formula": "CoPd5Te", "space_group": "P4/mmm", "property": "orbital make-up of the electronic states", "method": {"name": "r²SCAN, with Löwdin's projections of the states", "program": "our DFT code", "known_error": "In our tests on 61 crystals, our DFT code and VASP agreed within 0.05 eV on a centre and 1 point on a share nine times in ten, but another choice of orbitals often changes a share by 10 to 60% of itself, and typically moves a centre by 0.1 eV, or by 0.3 for an early metal's d and 0.7 for a metal's p."}, "notes": ["Our DFT code projects the states on free atoms' orbitals, made orthogonal by Löwdin's method, and our own script averages over energy, so counts and shares are approximate.", "A shell's centre is the mean energy of the middle 80% of its filled states, over all its element's atoms, and its marks are the means around their 10% and 90% points. Its count includes its share of the bonds, so a formally empty shell has one too.", "Energies are from the Fermi level, and states are counted down to −12 eV, or −17 for Te 5s and Te 5p. A shell may have gaps between its marks, so its centre is a mean and needn't be a level. Weight in a distant band can pull a mark far out, and the centre too.", "Densities of states are of both spins, and are converged to about 5%, except beside narrow peaks and in dips. Those at the Fermi level are averaged over about 0.1 eV, so beside a steep edge they take in its tail.", "The rest of the states lies in shells that aren't named, such as most elements' outer s, or in no orbital, as between the atoms. Most metals' empty p shells aren't projected on, so their neighbours' counts and shares take in part of that weight.", "These states are calculated without spin–orbit coupling, which would split Te 5p.", "The remaining notes are on the crystal's structure and ground state.", "r²SCAN can give a metal moments that are too large, or that the real one lacks, and can choose the wrong order.", "r²SCAN puts the magnetic metals Cr, Fe and Co too low in energy beside many of their compounds, so this crystal's energy above the hull may be too high."], "structure": {"cell": {"a": 3.981, "c": 7.321}, "sites": [["Co", "1a", 0, 0, 0], ["Pd", "1c", 0.5, 0.5, 0], ["Pd", "4i", 0, 0.5, 0.2542], ["Te", "1d", 0.5, 0.5, 0.5]], "relaxed_in": "r²SCAN", "starting_structure": "a calculated one from the Alexandria database"}, "values": {"filled_shells": {"Co 3d": {"electrons_per_atom": 7.4, "centre_eV": -3.08, "lower_mark_eV": -4.9, "upper_mark_eV": -0.9}, "Pd 4d": {"electrons_per_atom": 9.3, "centre_eV": -2.99, "lower_mark_eV": -5.0, "upper_mark_eV": -1.2}, "Te 5s": {"electrons_per_atom": 1.7, "centre_eV": -12.84, "lower_mark_eV": -13.5, "upper_mark_eV": -6.0}, "Te 5p": {"electrons_per_atom": 4.0, "centre_eV": -4.96, "lower_mark_eV": -6.7, "upper_mark_eV": -1.1}}, "states_at_the_fermi_level_per_eV_per_atom": 0.34, "mean_states_per_eV_per_atom_in_ranges_from_the_fermi_level": {"−1.5 to 0 eV": 0.91, "−0.3 to 0 eV": 0.29, "0 to 0.3 eV": 0.39, "0 to 1.5 eV": 0.61}, "shares_at_the_fermi_level_percent": {"Pd 4d": 55, "Te 5p": 20, "Co 3d": 9, "Te 5s": 1, "the rest": 14}, "states_at_the_fermi_level_per_eV_per_atom_of_its_element": {"Co 3d": 0.22, "Pd 4d": 0.26, "Te 5s": 0.026, "Te 5p": 0.47}}, "ground_state": {"method": "r²SCAN", "program": "our DFT code", "energy_above_hull_meV_per_atom": 31, "magnetic_order": "antiferromagnetic"}, "notes_on_the_results": {"notes": ["Within 1.5 eV of the Fermi level the density of states, per eV and atom and averaged over about 0.1 eV, is highest (1.77) at the lower end of that range. Within 1.5 eV of the Fermi level it is lowest (0.29) at −0.15 eV."]}, "run_times": {"this_property": ["Our DFT code, r²SCAN single point with density of states (14 atoms, 243 k-points, 1,445-point k-mesh for the density of states, spin-polarised): 49 s on 16 vCPUs (Intel Xeon)."]}}